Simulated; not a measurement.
{"formula": "BiGaO3", "space_group": "Cm", "property": "elastic stiffness", "method": {"name": "r²SCAN, from the stresses under strains of about 1% with the atoms relaxed, at 0 K", "program": "dft", "known_error": "In our tests of r²SCAN on semiconductors and insulators without moments, the bulk modulus was typically 6% from the measured one (167 crystals), and the shear modulus 4%, mostly too high (57)."}, "notes": ["The constants are the independent ones, in Voigt's notation, with x along a and y in the plane of a and b.", "The values leave out spin–orbit coupling.", "The remaining notes are on the crystal's structure and ground state.", "With spin–orbit coupling a gap in r²SCAN is usually too narrow, so it needn't be nearer the real one than the gap without."], "caution": "The crystal's structure or ground state is in some doubt; see the notes after the results.", "structure": {"cell": {"a": 5.256, "b": 5.232, "c": 4.744, "beta": 92.81}, "sites": [["Bi", "2a", 0, 0, 0], ["Ga", "2a", 0.4519, 0, 0.5629], ["O", "2a", 0.4249, 0, 0.178], ["O", "4b", 0.1993, 0.247, 0.6998]], "relaxed_in": "r²SCAN", "starting_structure": "a calculated one from the Open Quantum Materials Database"}, "values": {"bulk_modulus_GPa": null, "shear_modulus_GPa": null, "young_modulus_GPa": null, "poisson_ratio": null, "elastically_stable": false, "elastic_constants_GPa": {"C11": 237, "C12": 30.2, "C13": 58.7, "C22": 261, "C23": 60.4, "C33": 121, "C44": 28.1, "C55": 68.6, "C66": 23.4, "C15": 32.3, "C25": 24.4, "C35": 27.3, "C46": 29.8}, "density_g_per_cm3": 8.33}, "ground_state": {"method": "r²SCAN", "program": "dft", "energy_above_hull_meV_per_atom": 28, "magnetic_order": "none"}, "notes_on_the_results": {"notes": ["The crystal is mechanically unstable, and has no moduli: a strain in the proportions ε₄ = −0.9, ε₆ = 1 lowers its energy.", "The remaining notes are on the crystal's structure and ground state.", "The crystal's relaxation moved far from the starting structure.", "Another structure of this formula, a measured one (COD 4002370) in space group Pcca, lies 13 meV per atom below the crystal.", "Without spin–orbit coupling, a wide gap in r²SCAN of an oxide of Bi is typically within about 10% of the measured edge of absorption."]}, "run_times": {"this_property": ["r²SCAN relaxation in a fixed cell for the elastic constants, 5 runs (5 atoms, 300 k-points): from 14 s (3 steps) to 21 s (6 steps) on 4 vCPUs (AMD EPYC), summing to 93 s.", "r²SCAN relaxation in a fixed cell for the elastic constants, 4 runs (5 atoms, 300 k-points, 5 steps): 12 to 14 s each on 16 vCPUs (AMD EPYC), summing to 52 s.", "Together these used 20 vCPU-minutes."]}}